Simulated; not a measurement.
{"formula": "ScNiAl3", "space_group": "P2_1/m", "property": "orbital make-up of the electronic states", "method": {"name": "r²SCAN, with Löwdin's projections of the states", "program": "our DFT code", "known_error": "In our tests on 61 crystals, our DFT code and VASP agreed within 0.05 eV on a centre and 1 point on a share nine times in ten, but another choice of orbitals often changes a share by 10 to 60% of itself, and typically moves a centre by 0.1 eV, or by 0.3 for an early metal's d and 0.7 for a metal's p."}, "notes": ["Our DFT code projects the states on free atoms' orbitals, made orthogonal by Löwdin's method, and our own script averages over energy, so counts and shares are approximate.", "A shell's centre is the mean energy of the middle 80% of its filled states, over all its element's atoms, and its marks are the means around their 10% and 90% points. Its count includes its share of the bonds, so a formally empty shell has one too.", "Energies are from the Fermi level, and states are counted down to −12 eV, or −17 for Sc 3d and Al 3p. A shell may have gaps between its marks, so its centre is a mean and needn't be a level. Weight in a distant band can pull a mark far out, and the centre too.", "Densities of states are of both spins, and are converged to about 5%, except beside narrow peaks and in dips. Those at the Fermi level are averaged over about 0.1 eV, so beside a steep edge they take in its tail.", "The rest of the states lies in shells that aren't named, such as most elements' outer s, or in no orbital, as between the atoms. Most metals' empty p shells aren't projected on, so their neighbours' counts and shares take in part of that weight.", "The d shell of Sc is wide enough to take in part of the neighbours' states, so its weight in the filled states and at the Fermi level can be too high."], "caution": "The crystal's structure or ground state is in some doubt; see the notes after the results.", "structure": {"cell": {"a": 6.437, "b": 3.9, "c": 6.661, "beta": 105.16}, "sites": [["Sc", "2e", 0.1993, 0.25, 0.175], ["Ni", "2e", 0.4625, 0.25, 0.7405], ["Al", "2e", 0.0845, 0.25, 0.6563], ["Al", "2e", 0.6523, 0.25, 0.4816], ["Al", "2e", 0.6632, 0.25, 0.093]], "relaxed_in": "r²SCAN", "starting_structure": "a calculated one from the Alexandria database"}, "values": {"filled_shells": {"Sc 3d": {"electrons_per_atom": 1.9, "centre_eV": -1.7, "lower_mark_eV": -4.9, "upper_mark_eV": -0.2}, "Ni 3d": {"electrons_per_atom": 8.9, "centre_eV": -2.5, "lower_mark_eV": -3.8, "upper_mark_eV": -1.3}, "Al 3p": {"electrons_per_atom": 2.3, "centre_eV": -3.52, "lower_mark_eV": -7.5, "upper_mark_eV": -0.8}}, "states_at_the_fermi_level_per_eV_per_atom": 0.41, "mean_states_per_eV_per_atom_in_ranges_from_the_fermi_level": {"−1.5 to 0 eV": 0.55, "−0.3 to 0 eV": 0.45, "0 to 0.3 eV": 0.42, "0 to 1.5 eV": 0.4}, "shares_at_the_fermi_level_percent": {"Sc 3d": 38, "Al 3p": 35, "Ni 3d": 16, "the rest": 12}, "states_at_the_fermi_level_per_eV_per_atom_of_its_element": {"Sc 3d": 0.78, "Ni 3d": 0.32, "Al 3p": 0.24}}, "ground_state": {"method": "r²SCAN", "program": "our DFT code", "energy_above_hull_meV_per_atom": 49, "magnetic_order": "none"}, "notes_on_the_results": {"notes": ["Within 1.5 eV of the Fermi level the density of states, per eV and atom and averaged over about 0.1 eV, is highest (0.72) at the lower end of that range. Within 1.5 eV of the Fermi level it is lowest (0.31) at +1.05 eV.", "The remaining notes are on the crystal's structure and ground state.", "Another structure of this formula, one built by analogy with a form of YNiAl₃, in space group Pnma, lies 13 meV per atom below the crystal."]}, "run_times": {"this_property": ["Our DFT code, r²SCAN single point with density of states (10 atoms, 324 k-points, 1,870-point k-mesh for the density of states): 57 s on 16 vCPUs (Intel Xeon)."]}}